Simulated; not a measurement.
{"formula": "VNi7Sb2As2", "space_group": "I4/mmm", "property": "relaxed structure and formation energy", "method": {"name": "r²SCAN", "program": "dft", "known_error": "On magnetic metals in our tests, it missed measured formation enthalpies by 0.08 eV per atom and volumes by 2% on average. Its competing phases and elements may have used any of our builds. Put on one zero, their energies agreed within 0.13 meV per atom in nine of ten, but about one magnetic run in fifty ended in another state."}, "notes": ["A learned potential took the relaxation's first steps, and DFT finished it. No distortion of lower symmetry was looked for, except any that an order of spins or orbitals brings, so the crystal may be unstable against one.", "The values with spin–orbit coupling rest on a further run, with no atom moved and the spins started along c. All the others leave it out.", "The hull is built from a list of measured and predicted phases of these elements, in the same method. Most of those were relaxed by a learned potential and then loosely by DFT, which in a few left the potential's cell as it was.", "In our tests the cohesive energies of 22 transition metals missed by 0.4 eV per atom on average, and a compound carries its elements' errors in proportion.", "The states at the Fermi level are averaged over about 0.1 eV.", "A label such as Ni1 counts that element's sites, in the structure's order.", "Our list of phases has no other structure of this formula, so none was compared.", "r²SCAN can give a metal moments that are too large, or that the real one lacks, and can choose the wrong order."], "caution": "Some of these results are doubtful; see the notes after them.", "structure": {"cell": {"a": 3.586, "c": 28.17}, "sites": [["V", "2a", 0, 0, 0], ["Ni", "2b", 0, 0, 0.5], ["Ni", "4e", 0, 0, 0.3044], ["Ni", "8g", 0, 0.5, 0.0611], ["Sb", "4e", 0, 0, 0.2122], ["As", "4e", 0, 0, 0.3861]], "relaxed_in": "r²SCAN", "before_relaxation": {"source": "a calculated one from the Alexandria database", "space_group": "I4/mmm", "cell": {"a": 3.611, "c": 28.547}, "sites": [["V", "2a", 0, 0, 0], ["Ni", "2b", 0, 0, 0.5], ["Ni", "4e", 0, 0, 0.3043], ["Ni", "8g", 0, 0.5, 0.0613], ["Sb", "4e", 0, 0, 0.2125], ["As", "4e", 0, 0, 0.3853]]}}, "values": {"formation_energy_eV_per_atom": -0.189, "energy_above_hull_meV_per_atom": 90, "cohesive_energy_eV_per_atom": 4.2, "band_gap_eV": 0.0, "states_at_fermi_level_per_eV_per_atom": 0.58, "unenhanced_sommerfeld_coefficient_mJ_per_K2_per_mol_of_atoms": 1.36, "density_g_per_cm3": 7.84, "volume_Å3_per_atom": 15.09, "magnetic_order": "ferromagnetic", "kind_of_order_is_decided_in_this_method": false, "net_moment_μB_per_formula_unit": 0.81, "formation_energy_with_spin_orbit_eV_per_atom": -0.188, "band_gap_with_spin_orbit_eV": 0.0, "states_at_fermi_level_with_spin_orbit_per_eV_per_atom": 0.57, "dimensions_of_bonding": 3, "is_polar": false, "nearest_neighbours_Å": {"Ni–As": 2.3, "Ni–Ni": 2.49, "V–Ni": 2.49, "Ni–Sb": 2.58}, "neighbours": {"V": "12 Ni (8 at 2.49 and 4 at 2.54 Å) [cuboctahedron]", "Ni1": "8 Ni at 2.49 Å and 4 V at 2.54 Å [cuboctahedron]", "Ni2": "1 As at 2.30 Å and 5 Sb (4 at 2.58 and 1 at 2.60 Å)", "Ni3": "2 As at 2.33 Å, 2 V at 2.49 Å and 6 Ni (2 at 2.49 and 4 at 2.54 Å)", "Sb": "5 Ni (4 at 2.58 and 1 at 2.60 Å) [square pyramid]", "As": "5 Ni (1 at 2.30 and 4 at 2.33 Å)"}, "shortest_distances_of_other_pairs_Å": {"Sb–Sb": 3.31, "V–V": 3.59}, "lowest_mixture_of_other_formulas": [{"formula": "Ni11As8", "space_group": "P4_12_12", "share_of_atoms": 0.339, "formation_energy_eV_per_atom": -0.309, "structure_is_from": "the Materials Project"}, {"formula": "NiSb", "space_group": "P6_3/mmc", "share_of_atoms": 0.333, "formation_energy_eV_per_atom": -0.255, "structure_is_from": "the Materials Project"}, {"formula": "VNi3", "space_group": "I4/mmm", "share_of_atoms": 0.262, "formation_energy_eV_per_atom": -0.223, "structure_is_from": "the Materials Project"}, {"formula": "V3Ni4As4", "space_group": "Pm", "share_of_atoms": 0.066, "formation_energy_eV_per_atom": -0.477, "structure_is_from": "OQMD"}], "energy_above_that_mixture_meV_per_atom": 90}, "notes_on_the_results": {"notes": ["The formation energy is relative to bcc V, ferromagnetic fcc Ni, rhombohedral Sb and black As (not its usual form).", "The magnetic order is undecided, since the lowest states are too close to rank with confidence."]}, "run_times": {"relaxation_and_ground_state": ["The learned potential PET-OMat, first guess at the structure, which DFT may not use (12 atoms): 10 s on 4 vCPUs (AMD EPYC).", "r²SCAN single point, 4 runs (12 atoms): from 19 s (49 k-points, spin-polarised) to 42 s (392 k-points, spin-polarised, light settings) on 4 vCPUs (Intel Xeon), summing to 1.9 min.", "r²SCAN single point, 7 runs (spin-polarised): from 7 s (12 atoms, 576 k-points, light settings) to 91 s (24 atoms, 196 k-points, light settings) on 16 vCPUs, summing to 5.3 min.", "r²SCAN relaxation (12 atoms, 256 k-points, spin-polarised, 5 steps): 10 s on 16 vCPUs (AMD EPYC).", "r²SCAN single point with band energies (12 atoms, 484 k-points, bands at 151 k-points, spin-polarised): 31 s on 16 vCPUs (Intel Xeon).", "r²SCAN single point with density of states (12 atoms, 121 k-points, 968-point k-mesh for the density of states, spin-polarised): 19 s on 16 vCPUs (Intel Xeon).", "r²SCAN+SOC single point with density of states (12 atoms, 121 k-points, 968-point k-mesh for the density of states): 1.8 min on 16 vCPUs (Intel Xeon).", "Together these used 2.3 vCPU-hours."]}}